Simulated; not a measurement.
{"formula": "Ba5Mn3O12F", "space_group": "P6_3/m", "property": "orbital make-up of the electronic states", "method": {"name": "r²SCAN+U (U = 1.7 eV on Mn), with Löwdin's projections of the states", "program": "our DFT code", "known_error": "In our tests on eleven compounds of Cr to Ni, VASP's U, which acts on other orbitals than our DFT code's, gave the d states 1 to 9 points more of the valence edge, in one made the lowest empty state another band's, and moved the d states' centre up by up to 0.4 eV and the anion's p down by up to 0.6 in the five where those were compared, while another choice of orbitals often changes a share by 10 to 60% of itself."}, "notes": ["Our DFT code projects the states on free atoms' orbitals, made orthogonal by Löwdin's method, and our own script averages over energy, so counts and shares are approximate.", "A shell's centre is the mean energy of the middle 80% of its filled states, over all its element's atoms, and its marks are the means around their 10% and 90% points. Its count includes its share of the bonds, so a formally empty shell has one too.", "What a shell has below the lowest energy that is counted, as in the 2s bands of N, O and F, is left out, so its count can be short.", "Energies are from the valence-band top, and states are counted down to −12 eV, or −17 for Ba 5p. A shell may have gaps between its marks, so its centre is a mean and needn't be a level. Weight in a distant band can pull a mark far out, and the centre too.", "The U lowers the filled states of the shell that it acts on and raises the empty ones, so these figures depend on its size.", "The shares of the highest filled and the lowest empty state are means over any states that are degenerate with them. Those within 0.3 eV can differ, since a flatter band nearby can outweigh that state.", "The rest of the states lies in shells that aren't named, such as most elements' outer s, or in no orbital, as between the atoms. Most metals' empty p shells aren't projected on, so their neighbours' counts and shares take in part of that weight.", "The empty d shell of Ba is projected on for the shares, and not for the counts.", "The d shell of Ba is wide enough to take in part of the neighbours' states, so its weight in the filled states can be too high.", "These states are calculated without spin–orbit coupling, which would split Ba 5p.", "The remaining notes are on the crystal's structure and ground state.", "In our tests on oxides, the gap in r²SCAN with a U missed measured ones by 0.5 eV on average, and was about as often too wide as too narrow.", "r²SCAN+U can choose the wrong magnetic order, or give one to a crystal that really has none."], "caution": "The crystal's structure or ground state is in some doubt; see the notes after the results.", "values": {"filled_shells": {"Ba 5p": {"electrons_per_atom": 5.9, "centre_eV": -11.17, "lower_mark_eV": -11.5, "upper_mark_eV": -10.2}, "Mn 3d": {"electrons_per_atom": 4.8, "centre_eV": -4.34, "lower_mark_eV": -5.6, "upper_mark_eV": -0.9}, "O 2p": {"electrons_per_atom": 5.0, "centre_eV": -2.92, "lower_mark_eV": -4.8, "upper_mark_eV": -1.2}, "F 2p": {"electrons_per_atom": 5.8, "centre_eV": -3.17, "lower_mark_eV": -3.5, "upper_mark_eV": -2.8}}, "shares_within_0.3_eV_of_the_valence_band_top_percent": {"O 2p": 60, "Mn 3d": 33, "Ba 5d": 3, "the rest": 3}, "shares_within_0.3_eV_of_the_conduction_band_bottom_percent": {"Mn 3d": 49, "O 2p": 41, "Ba 5d": 4, "the rest": 6}, "shares_of_the_highest_filled_state_percent": {"O 2p": 64, "Mn 3d": 31, "Ba 5d": 2, "the rest": 3}, "shares_of_the_lowest_empty_state_percent": {"Mn 3d": 51, "O 2p": 37, "Ba 5d": 5, "the rest": 7}, "other_spins_edge_below_the_valence_band_top_eV": 0.03, "other_spins_edge_above_the_conduction_band_bottom_eV": 0.03, "top_and_bottom_have_opposite_spins": false}, "structure": {"cell": {"a": 10.307, "c": 7.691}, "sites": [["Ba", "4f", "1/3", "2/3", 0.0026], ["Ba", "6h", 0.2383, 0.012, 0.25], ["Mn", "6h", 0.0281, 0.6261, 0.25], ["O", "6h", 0.1144, 0.5231, 0.25], ["O", "6h", 0.4773, 0.3166, 0.25], ["O", "12i", 0.0897, 0.7414, 0.0761], ["F", "2b", 0, 0, 0]], "relaxed_in": "r²SCAN+U (U = 1.7 eV on Mn)", "starting_structure": "a calculated one from the Materials Project"}, "ground_state": {"method": "r²SCAN+U", "program": "our DFT code", "energy_above_hull_meV_per_atom": 15, "magnetic_order": "ferrimagnetic", "kind_of_order_is_decided_in_this_method": false}, "notes_on_the_results": {"notes": ["The highest energy at which Ba 5p holds most of the states is −10.72 eV, and the next band begins 5.00 eV above that.", "The remaining notes are on the crystal's structure and ground state.", "The crystal lies 15 meV per atom above another structure of this formula, one from the Materials Project in space group P6_3/m too but with its atoms arranged differently.", "The magnetic order is undecided, since the lowest states are too close to rank with confidence.", "The electrons with a U may settle in several states, and this is the lowest that a search found in this cell."]}, "run_times": {"this_property": ["Our DFT code, r²SCAN+U single point with density of states, 2 runs (42 atoms, 36 k-points, 392-point k-mesh for the density of states, spin-polarised): 14 to 16 min each on 16 vCPUs (AMD EPYC).", "Of these, the runs added for the analysis of the shells (methods run: r²SCAN+U) used 3.7 vCPU-hours.", "Of these, the runs added for the analysis of the band edges (methods run: r²SCAN+U) used 4.2 vCPU-hours.", "A calculation may also rest on runs that weren't added for it."]}}